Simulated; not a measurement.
{"formula": "Zr11Os4", "space_group": "Fm-3m", "property": "barrier to an atom's migration", "of": {"atom": "Zr", "mechanism": "vacancy", "path": "the easiest"}, "method": {"name": "r²SCAN in a supercell, on paths from nudged elastic bands in the learned potential PET-OMat", "program": "The DFT code, with UPET 0.3.1 and ASE 3.30 for the paths", "known_error": "For vacancies in eight pure metals in our tests, plain r²SCAN missed measured barriers by 0.12 eV on average."}, "notes": ["The barrier is the least energy, above the lowest form of one isolated vacancy, at which the hops that were found join into an endless path. The energy to make the vacancy, its binding to other defects, and zero-point motion are left out.", "The supercell has 120 atoms and repeats every 13.5 Å, with the crystal's lattice held. The vacancy is neutral, since the crystal is a metal.", "The potential's own figures and the size corrections come from structures that the learned potential PET-OMat relaxed and DFT didn't. The potential was trained on PBE.", "Each energy has its own size correction, for the strain between the defect and its periodic copies, which the potential finds in a cell of 240 atoms.", "PET-OMat takes no spins as input, and learned mostly from parallel ones.", "An element's sites are numbered in the order in which the structure lists them.", "The search follows a limited number of forms and hops, and can miss a lower path.", "Fixed settings of the search for hops, unless a run says otherwise: BFGS relaxes the defect's forms to 0.015 eV/Å or for 150 steps, whichever comes first. Each hop is first relaxed halfway along, in up to 5 of the roomiest ways past the atoms in between. Only hops that may bear on a barrier, and a few more, get a band, by one of those ways. Another way gets one only if its middle lies below that band's top, so a lower way can be missed. A band starts with 5 to 9 images between its ends, and has springs of 1 eV/Å² and the improved tangent. FIRE moves it to 0.3 eV/Å or for 25 steps, and then, with its top image climbing and looser limits for the others, to 0.04 eV/Å or for 80 steps. A band that passes a resting place is split there. A top image that hasn't settled is then moved on its own, by BFGS. A hop is given up if its ends relax to other places, if over 0.12 eV/Å is left on its top image, or if an atom jumps over 2.2 Å between images. In a larger cell BFGS relaxes each form and saddle to 0.01 eV/Å or for 110 steps, with a saddle kept from moving along its unstable mode, or along its band if none is found. It counts as lost there if its fastest atom's distance to one of its 4 nearest neighbours changes by over 0.3 Å. Any band still running 120 minutes into the search is stopped, and so is any relaxation at 180 minutes.", "Fixed settings of the denser bands in PET-OMat: up to 12 hops that still have no saddle, and may decide the easiest path or the barrier that was asked for, get such bands from two starts, and keep the lower. Those have 7 to 35 images between their ends, whatever number the run has set, and springs of 5 eV/Å². FIRE moves them whole for up to 250 steps, and only then do their top images climb, by BFGS. They are given up 220 minutes into the search, and in this potential the search's other two limits on time are 180 minutes longer than usual.", "Fixed settings of DFT's correction of a hop: it takes up to 10 quasi-Newton steps, which start from the potential's force constants and move no atom over 0.2 Å. They end once the next is predicted to change the energy by under 0.02 eV, or 0.06 after the last that is allowed, and that change is added. A saddle whose first forces reach 0.15 eV/Å (rms) is also tested by a step off it, if any step is left.", "The values leave out spin–orbit coupling."], "caution": "Some of these results are doubtful; see the notes after them.", "values": {"barrier_eV": 1.09, "path_crosses_the_crystal": "in all three directions", "hops_calculated_in_DFT": [{"between": "Zr3 and Zr2", "length_Å": 3.1, "saddle_above_the_lowest_form_eV": 1.09}], "neighbours_of_the_moving_atom": {"at_the_limiting_saddle": "2 Os at 2.62 Å and 5 Zr at 2.97 to 3.46 Å", "nearest_other_atom_there": "Os at 3.54 Å", "nearest_Os_there_had_they_not_moved": "2.48 Å", "nearest_Os_when_it_is_on_its_lattice_site": "3 at 2.75 Å"}, "size_correction_in_the_barrier_eV": -0.04, "by_the_learned_potential_alone": {"barrier_eV": 0.88, "energies_along_the_limiting_hop_without_size_correction_eV": [0.03, 0.14, 0.41, 0.74, 0.92, 0.79, 0.65], "limiting_hop_bows_by_Å": 0.1}}, "structure": {"cell": {"a": 13.474}, "sites": [["Zr", "24e", 0.2, 0, 0], ["Zr", "32f", 0.163, 0.163, 0.163], ["Zr", "32f", 0.3833, 0.3833, 0.3833], ["Os", "4a", 0, 0, 0], ["Os", "4b", 0.5, 0.5, 0.5], ["Os", "24d", 0, 0.25, 0.25]], "relaxed_in": "r²SCAN", "starting_structure": "a calculated one from the Materials Project"}, "ground_state": {"method": "r²SCAN", "program": "dft", "energy_above_hull_meV_per_atom": 6, "magnetic_order": "ferrimagnetic", "kind_of_order_is_decided_in_this_method": false}, "notes_on_the_results": {"notes": ["As the potential relaxes it, without DFT, the vacancy is lowest at Zr3. It is 0.26 eV higher at Zr1 and 0.58 eV higher at Zr2.", "The path also needs 1 other kind of hop, with a lower saddle, which this calculation left to the potential. Only hops between Zr's own sites were tried, though in an alloy a path through another element's may be lower.", "The supercell's net moment is 0.9 μB with the vacancy at rest, and 1.0 at the saddle. Each was started from one pattern of spins, and other states of the spins or orbitals, which weren't searched, could shift the barrier.", "On the potential's vacancy and saddle, r²SCAN found forces of 0.12 eV/Å (rms). Relaxing them in r²SCAN moved atoms by up to 0.15 Å. That took 2 steps for the vacancy and 3 steps for the saddle.", "Of 8 candidate hops, the potential has a finished band for 4. The search dropped 1 of the 8 beforehand, for lying over about 5 eV halfway or for sliding to another resting place. With no correction for the cell's size, it has the limiting hop's top at 0.92 eV. The lowest hops that this calculation left to the potential are one from Zr3 to Zr3, of 3.15 Å along ⟨100⟩, with its top at 0.39 eV; one from Zr1 to Zr2, of 3.15 Å, at 0.90 eV; one from Zr2 to Zr2, of 3.32 Å along ⟨110⟩, at 1.25 eV. Those with no finished band include one from Zr3 to Zr1, of 3.32 Å, whose roughly relaxed middle lies at 1.49 eV.", "In the supercell the potential has 0.92 eV for the saddle that limits its own easiest path, and on the same structures, with no atom moved, a second potential, MACE-MPA-0, has 0.58 eV.", "The remaining notes are on the crystal's structure and ground state.", "The magnetic order is undecided, since the lowest states are too close to rank with confidence. DFT often gives a metal weak moments that the real one lacks, so this one's may not be real."]}, "run_times": {"this_property": ["The learned potential PET-OMat, relaxations and nudged elastic bands for a vacancy's hops, then single points of the smaller cell in MACE-MPA-0 (119 atoms, at least 4 paths, minima and saddles relaxed again with 239 atoms): 2.9 min on 16 vCPUs (AMD EPYC).", "The learned potential PET-OMat, finite-difference Hessian to precondition DFT's steps, 2 runs (119 atoms): 83 s to 1.9 min each on 4 vCPUs (Intel Xeon).", "r²SCAN single point, 7 runs (119 atoms, 3×3×3 k-mesh, spin-polarised): 5.7 to 57 min each on 16 vCPUs, summing to 2.5 h.", "Together these used 41 vCPU-hours."]}}